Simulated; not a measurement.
{"material": "amorphous La₀.₉Tm₀.₁O₁.₅ on AlGaAs₂", "family": "amorphous insulators on silicon, germanium and other cubic channels", "design": {"channel": "AlGaAs2", "host": "La", "guest": "Tm", "share": 0.1, "nitrogen": 0}, "what": "band alignment of amorphous La₀.₉Tm₀.₁O₁.₅ and AlGaAs₂(001), as the mean of 10 stacks", "method": "A stack is periodic, with two abrupt interfaces on AlGaAs₂(001), and has no native oxide, interlayer, hydrogen or fixed charge. Both of the channel's faces end in Al and Ga. The insulator has just enough extra anions to take the electrons of the faces' cut bonds. The channel is an unstrained, ordered cell of eight atoms, and not a random alloy. The insulator was melted and quenched between the faces by the learned potential PET-MAD, with every mass set to 25 u, under restraints that keep the channel whole, its back bonds free of anions, the anions apart and the film unpolarised. Then r²SCAN relaxed it for up to about eight steps at one k-point, with the channel's inner planes held, and lined up the two sides by the potentials at their atoms. The insulator's edges are medians over 6 cells of the glass alone, which PET-MAD quenched and r²SCAN relaxed. They are from PBE0 with 1/ε∞ of exact exchange, in one snapshot of PET-MAD's zero-point and 300 K vibrations. The channel's edges are HSE06's at r²SCAN's lattice, with the valence edge raised as spin–orbit coupling raises r²SCAN's. The code is our DFT code, but for the channel's lattice and spin–orbit shift and the glass's ε∞, which are VASP's. The optical permittivity is from r²SCAN in VASP.", "check_against_measurements": {"summary": "This method failed its check, against internal photoemission from one group on 12 channels and photoemission from seven groups on silicon. Between channels, a change in the insulator's conduction edge over the channel's valence edge was 0.68 eV off (root mean square), where 0.5 was allowed and predicting no change gives 0.70. A change of insulator was 0.69 eV off for electrons, against 0.64, and 0.87 for holes, against 0.92. Without silica, both were about twice as far off as predicting no change. Against internal photoemission, the conduction edges of insulators other than silica lay 0.5 eV too low on silicon, on average, and 0.5 eV too high on germanium. Barriers for holes were 0.7 eV too high on average, and Al₂O₃'s and HfO₂'s on silicon 0.9 to 2.3 eV too high. Nine of the alloy channels weren't compared, SiGe among them. The channel's gap, which the barrier for electrons subtracts, is unchecked, as are the density, the permittivity and the bonds.", "properties": {}}, "known_limit": "Where our DFT code holds a lanthanide's 4f shell in the core, it uses pslibrary's PAW files with an added f projector. That projector was set by agreement with VASP, so a repeat in VASP isn't wholly independent.", "caveats": ["The potential feels no long-range field, and it sets where the ions near the interface end up, and so the interface's dipole. Melting eight pairs again in r²SCAN moved their mean barriers by up to 0.7 eV, and the standard errors leave that out.", "A stack has a gap if r²SCAN gives it over 0.3 eV at its one k-point. The others are averaged in, and the mean is unsound if they are the majority.", "The learned potential treated Tm as Lu. DFT has Tm with its 4f shell in the core, so the edges leave out any 4f levels.", "By our own rule, a cell is partly crystallised if its cations' strongest Bragg peak is over half a perfect crystal's. Glassy ones have 0.15 to 0.4 of it, and some lie between.", "The hybrid's gaps of these glasses can miss those of real films by about 2 eV either way. Silica's is 9.9 eV against a measured 8.9 (Afanas'ev and Stesmans, 2000)."], "percent_of_stacks_with_a_gap": 100.0, "channel_gap_ev": 1.736, "values": {"electron_barrier_ev": 1.108, "hole_barrier_ev": 2.237, "insulator_gap_ev": 5.081, "density_g_cm3": 6.161, "optical_permittivity": 4.082}, "standard_errors_of_sampling": {"electron_barrier_ev": 0.083, "hole_barrier_ev": 0.056, "insulator_gap_ev": 0.048, "density_g_cm3": 0.05, "optical_permittivity": 0.031}, "standard_deviation_between_stacks_ev": 0.157, "with_the_glass_edges_from": {"r2scan": {"electron_barrier_ev": 0.51, "hole_barrier_ev": 1.319}, "hse06": {"electron_barrier_ev": 0.816, "hole_barrier_ev": 1.98}, "dielectric_dependent_pbe0_at_rest": {"electron_barrier_ev": 1.154, "hole_barrier_ev": 2.352}}, "partly_crystallised_but_counted_with_the_rest": {"stacks": "0 of 10", "cells_of_the_glass": "1 of 6"}, "definitions": "The barrier for holes is the channel's valence edge less the insulator's, and that for electrons is the insulator's conduction edge less the channel's. By our own rule, the glass's valence edge passes over one filled level for every 20 anions, which in oxides usually puts it 0.2 to 0.7 eV under the highest, and with nitrogen can put it further. Its conduction edge passes over up to as many empty levels that are spread over fewer than ten atoms.", "run_times": ["r²SCAN and HSE06 on the channel's crystal in our DFT code (8 atoms): 41 s on 16 vCPUs (AMD EPYC).", "melt, quench and vibrations of the glass with PET-MAD, 6 runs (95 atoms): 990 to 1,668 s each on 4 vCPUs (AMD EPYC, Intel Xeon).", "r²SCAN relaxation of the glass in our DFT code, 6 runs (95 atoms): 172 to 1,456 s each on 16 vCPUs (AMD EPYC, Intel Xeon).", "levels of the glass in our DFT code, once with HSE06 and twice with dielectric-dependent PBE0, 6 runs (95 atoms): 275 to 495 s each on 16 vCPUs (AMD EPYC, Intel Xeon).", "melt and quench of the insulator on the channel with PET-MAD, 10 runs (220 atoms): 492 to 1,166 s each on 16 vCPUs (AMD EPYC, Intel Xeon).", "r²SCAN relaxation of the stack in our DFT code, 10 runs (220 atoms): 289 to 1,068 s each on 16 vCPUs (AMD EPYC, Intel Xeon)."]}